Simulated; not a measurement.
{"formula": "FePd4Zn3", "space_group": "P4/mmm", "property": "Bader charges", "method": {"name": "r²SCAN, with Bader's analysis of the density", "program": "our DFT code", "known_error": "In our tests on over 100 crystals, our DFT code's and VASP's mean charges of an element differed by 0.01 e in the median, and by about 0.3 e at most, in perchlorates, where our DFT code's match a calculation with all the electrons."}, "notes": ["Sites are numbered by element in the order of the structure's list, and are given only where an element's atoms differ by 0.05 e or more.", "A Bader charge is not an oxidation state: in a salt it's usually smaller, and in an alloy it also counts how the atoms share the space.", "Our own script averages the atoms' charges, and gives any maximum of the density on a bond between two like atoms of a non-metal or metalloid to those atoms.", "Electrons between the atoms, as in an electride, count as an atom's unless the density has a maximum there.", "The remaining notes are on the crystal's structure and ground state.", "r²SCAN puts the magnetic metals Cr, Fe and Co too low in energy beside many of their compounds, so one that has been made can seem unstable, most of all where that element is among its competing phases.", "r²SCAN can give a metal moments that are too large, or that the real one lacks, and can choose the wrong order."], "values": {"mean_charges_e": {"Fe": 0.65, "Pd": -0.51, "Zn": 0.46}, "charges_of_unlike_sites_e": {"Pd1": -0.55, "Pd2": -0.46}, "mean_basin_volumes_Å3": {"Fe": 11.2, "Pd": 16.6, "Zn": 11.2}}, "structure": {"cell": {"a": 2.843, "c": 13.744}, "sites": [["Fe", "1a", 0, 0, 0], ["Pd", "2h", 0.5, 0.5, 0.1267], ["Pd", "2h", 0.5, 0.5, 0.3757], ["Zn", "1b", 0, 0, 0.5], ["Zn", "2g", 0, 0, 0.2511]], "relaxed_in": "r²SCAN", "starting_structure": "a calculated one from the Alexandria database"}, "ground_state": {"method": "r²SCAN", "program": "our DFT code", "energy_above_hull_meV_per_atom": 18, "magnetic_order": "antiferromagnetic"}, "run_times": {"this_property": ["Our DFT code, r²SCAN single point with Bader charges (16 atoms, 392 k-points, spin-polarised): 30 s on 16 vCPUs (AMD EPYC)."]}}